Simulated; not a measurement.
{"defect": "a vacancy of O", "place": "11.4 Å from the electrode's outer plane at interface 1 and 0.8 Å from the boundary between the oxides, in the amorphous HfO₂", "stack": "amorphous HfO₂ and amorphous SiO₂ between TiN(001) electrodes with 1.7 more O per nm²", "series": ["A vacancy of O, in a stack of amorphous HfO₂ and amorphous SiO₂ between TiN(001) electrodes with 1.7 more O per nm², by its depth"], "model": "The clean cell has 311 atoms and an area of 116 Å², with sides of 10.8 and 10.8 Å. It repeats the electrode and the oxide with no vacuum, so it's a shorted capacitor with two interfaces, whose outer planes of metal are 23.0 Å apart. The amorphous HfO₂ lies at interface 1 and reaches 12.2 Å from it, and the amorphous SiO₂ at interface 2. The electrode is 5 atomic planes of rock-salt TiN(001). It has r²SCAN's lattice. The oxide has 2 O atoms beyond its formula for each interface. So thin a glass lies partly in layers along the electrodes. The clean stack has fields of its own, which a charged defect feels: its bands fall towards the boundary between the oxides from both sides, by about 1.2 eV through the SiO₂. The learned potential PET-MAD melted the oxide and cooled it over 19 ps to its bulk's density, with springs that kept the electrode whole, the silica fully bonded and the layers from mixing. r²SCAN took the lowest of 3 such stacks, tried 56 local disturbances on it (none of the last round lowered it by over 0.06 eV), and relaxed its atoms and period. It is one model, and a real interface has many structures. A barrier comes from a straight line through the oxide's inner potentials, extended towards the metal, though in a glass they can bend. ", "method": "Plane-wave PAW DFT, with waves that fade out about a cutoff of 510 eV and end at 561, a shifted 2×2×1 k-mesh and 0.2 eV of Gaussian smearing, extrapolated to none. The meta-GGA r²SCAN and the screened hybrid HSE06 each relaxed all the atoms, and the meta-GGA LAK is a single point on r²SCAN's structures. Each functional's last run had a search for lower electronic states, and a free spin unless a note says otherwise. A hybrid gives the oxide the widest gap of these, and is the least suited to the metal. The learned potential PET-MAD relaxed 12 starts at this site. r²SCAN relaxed 3 of the resulting forms and the unrelaxed site, and then the lowest with its ions moved as for a higher and a lower charge. HSE06 began from r²SCAN's lowest, from any near rival of another charge, from the unrelaxed site, and with those moves if a level lay near the Fermi level. Before r²SCAN's lowest form was chosen, another learned potential relaxed 64 distortions of the best so far, which gave no new form to try. The lattice is the clean stack's. Every formation energy includes r²SCAN's step to a 4×4×1 mesh, which is −0.00 eV. The oxide's band edges are its bulk's in the same functional, lined up by the potential at its inner atoms. A glass's lie in the tails of its bands. The cell is neutral, so any charge on the defect comes from the electrodes, whose Fermi level sets it. Every value is for this cell's 8.6 × 10¹³ defects per cm², with no correction to a lone defect. Inside the oxide that density favours smaller charges, lowers a positive defect's levels and raises a negative one's. No value has vibrations or temperature.", "known_errors": "Against 10 measured barriers for electrons, in stacks with stoichiometric interfaces, HSE06 was 1.34 eV off on average (42% of their size), mostly too low. That failed our check, as it did no better between like cases than predicting no change. Against 8 measured barriers for electrons, in stacks with oxidised interfaces, HSE06 was 0.80 eV off on average (25% of their size), mostly too low. That failed our check, as it did no better between like cases than predicting no change. A defect's shift of the barrier had the measured sign in 9 of 9 cases in HSE06, as a median over sites, though 7 of those medians were under 0.1 eV. No formation energy or size of a shift was checked. Where this model's barriers differ from a real gate's, a defect inside the oxide can take another charge there, and its energy differs by about its charge times that. In r²SCAN, doubling the cell's area (at one k-point) lowered the formation energies of charged defects inside the oxide by 0.07 to 0.21 eV in HfO₂ (four cases, averaging 3.5% of their mean size) and by 0.4 to 0.5 eV in SiO₂ (three, 23%). It moved two in amorphous Al₂O₃ by −0.1 and +0.7 eV, the second of which had rebuilt the small cell's glass, and two at an interface by up to 0.06 eV. A harder search, from other random starts, agreed within 0.02 eV in 22 of 23 sampled cases, and lowered one O vacancy in a glass by 1.4 eV (23%). Both used only PET-MAD. Further starts from another learned potential lowered 5 of 50 cases by over 0.1 eV, by a median of 0.4 eV (19%) and up to 4.8, and the method says whether this case had those. No search annealed, so a lower form can still be missed, above all in a glass.", "conventions": "A formation energy exchanges atoms with O₂ molecules. Edges and peaks count from the Fermi level, and the near atoms' places from the defect, with z rising through the oxide from interface 1 to 2. The barrier runs from the Fermi level to the oxide's conduction edge, and HSE06's is for its own relaxed stack. The bands' shift fades towards a far electrode because the two are shorted. A peak is one in the density of Kohn–Sham states on the oxide's atoms near the defect, between −5 and +2.8 eV, and isn't a charge transition level. An orbital of both spins that lay wholly on those atoms would count as two states. The defect's charge state counts from the clean site, and is inferred from the count of electrons, the spin and the electrode's gain of Bader electrons, where those agree. Other charge states are given if they were found within 0.7 eV in r²SCAN, or 0.35 in HSE06. The electrode's gain is a tenth to four fifths of the charge, since the oxide's polarisation offsets part of it, and its outer layer can take part. The energy of moving this site's O atom elsewhere is the vacancy's formation energy plus that of the O in its new place, in a separate cell with r²SCAN's structure, so the two don't interact. A negative scavenging energy means that the electrode's interior would take it. An O that is added at the interface often takes another's site and pushes that one along it or into the oxide, so its energy depends on this model's structure.", "the_site_in_the_clean_stack_in_r²SCAN": [{"atom": "O244", "bonds_angstrom": ["Si 1.62", "Hf 2.16", "Hf 2.22"], "bader_charge": -1.55}], "formation_energy_eV": {"HSE06": 5.93, "LAK": 6.03, "r²SCAN": 6.12}, "inferred_charge_state": {"HSE06": "0", "LAK": "0", "r²SCAN": "0"}, "scavenging_energies_eV": {"between the electrode's inner atoms": {"HSE06": 7.56, "LAK": 7.76, "r²SCAN": 7.65}, "in a vacancy of N that the electrode already has": {"HSE06": 1.95, "LAK": 1.55, "r²SCAN": 1.53}}, "agreement_of_the_functionals": {"formation_energy": "the same sign in all, with a spread of 0.19 eV, or 3% of its mean size"}, "relaxed_structure": {"HSE06": {"bonds_angstrom": {"Si275": {"O237": 1.66, "O188": 1.68, "O234": 1.71, "Hf159": 3.17}, "Hf215": {"O185": 1.92, "O194": 1.96, "O197": 2.03, "O139": 2.18, "O234": 2.47}, "Hf159": {"O154": 2.02, "O212": 2.02, "O193": 2.04, "O173": 2.08, "O221": 2.16, "Si275": 3.17}}, "distances_across_the_vacancy_angstrom": {"Si275–Hf215": {"now": 2.96, "clean": 3.12}, "Si275–Hf159": {"now": 3.17, "clean": 3.43}, "Hf215–Hf159": {"now": 3.76, "clean": 3.67}}, "largest_move_of_a_host_atom_angstrom": {"within 5 Å": 0.28, "beyond": 0.11}, "near_atoms_angstrom": {"Si275": [1.02, 0.37, 0.82], "Hf159": [-0.42, 1.0, -1.93], "Hf215": [-0.16, -2.22, 0.0], "O234": [1.31, 1.64], "O188": [2.57, 0.65, 0.25], "O237": [0.96, 1.54, 2.0], "O221": [-2.16, -0.27, -1.74], "O212": [-1.23, 2.49, -0.83], "O194": [1.44, -2.33, -1.12], "O154": [0.47, -0.54, -2.88], "O173": [1.4, 2.01, -1.8], "O139": [-2.25, -1.97, 0.58], "O197": [-1.25, -2.93, -1.56], "O269": [-0.79, 0.58, 3.5], "O271": [-3.01, 0.01, 2.13], "Si259": [2.86, -1.49, 2.14], "Si295": [0.62, 1.35, 3.58], "O185": [0.28, -3.85, 0.92], "O193": [-1.4, 1.44, -3.65]}}, "r²SCAN": {"bonds_angstrom": {"Si275": {"O237": 1.66, "O188": 1.68, "O234": 1.71, "Hf159": 3.15}, "Hf215": {"O185": 1.93, "O194": 1.99, "O197": 2.02, "O139": 2.18, "O234": 2.46}, "Hf159": {"O154": 2.01, "O212": 2.02, "O193": 2.03, "O173": 2.08, "O221": 2.16, "Si275": 3.15}}, "distances_across_the_vacancy_angstrom": {"Si275–Hf215": {"now": 2.94, "clean": 3.11}, "Si275–Hf159": {"now": 3.15, "clean": 3.43}, "Hf215–Hf159": {"now": 3.72, "clean": 3.65}}, "largest_move_of_a_host_atom_angstrom": {"within 5 Å": 0.29, "beyond": 0.11}}}, "electrons": {"HSE06": {"oxide_edges_nearest_the_defect_in_the_clean_stack_eV": {"valence": -4.44}, "those_edges_as_the_layer_of_defects_shifts_them_eV": {"valence": -4.43, "conduction": 1.12}, "peaks_that_it_adds_in_that_gap": [{"eV": -3.51, "state": "filled", "states_on_the_near_atoms": 1.8, "mostly_on": ["Si275"]}], "bader_electrons_gained_by_the_electrode": 0.0, "bader_charges": {"Si275": 1.9, "Hf215": 2.66, "Hf159": 2.69}, "their_changes_from_the_clean_stack": {"Si275": -1.42, "Hf215": -0.09, "Hf159": -0.09}, "spin_on_the_near_atoms_muB": 0.0, "shift_of_the_oxide's_bands_eV_by_distance_from_that_interface": {"5 Å": -0.01, "7 Å": -0.01, "11 Å": 0.01, "15 Å": 0.07, "19 Å": 0.04}}, "LAK": {"oxide_edges_nearest_the_defect_in_the_clean_stack_eV": {"valence": -3.81}, "those_edges_as_the_layer_of_defects_shifts_them_eV": {"valence": -3.78, "conduction": 0.81}, "peaks_that_it_adds_in_that_gap": [{"eV": -3.25, "state": "filled", "states_on_the_near_atoms": 1.6, "mostly_on": ["Si275"]}], "bader_electrons_gained_by_the_electrode": 0.01, "bader_charges": {"Si275": 1.91, "Hf215": 2.67, "Hf159": 2.7}, "their_changes_from_the_clean_stack": {"Si275": -1.45, "Hf215": -0.08, "Hf159": -0.08}, "spin_on_the_near_atoms_muB": 0.0, "shift_of_the_oxide's_bands_eV_by_distance_from_that_interface": {"5 Å": -0.01, "7 Å": 0.01, "11 Å": 0.04, "15 Å": 0.07, "19 Å": 0.04}}, "r²SCAN": {"oxide_edges_nearest_the_defect_in_the_clean_stack_eV": {"valence": -3.68}, "those_edges_as_the_layer_of_defects_shifts_them_eV": {"valence": -3.64, "conduction": 0.8}, "peaks_that_it_adds_in_that_gap": [{"eV": -3.05, "state": "filled", "states_on_the_near_atoms": 1.7, "mostly_on": ["Si275"]}], "bader_electrons_gained_by_the_electrode": 0.0, "bader_charges": {"Si275": 1.91, "Hf215": 2.61, "Hf159": 2.64}, "their_changes_from_the_clean_stack": {"Si275": -1.42, "Hf215": -0.09, "Hf159": -0.09}, "spin_on_the_near_atoms_muB": 0.0, "shift_of_the_oxide's_bands_eV_by_distance_from_that_interface": {"5 Å": -0.01, "7 Å": 0.0, "11 Å": 0.04, "15 Å": 0.08, "19 Å": 0.04}}}, "run_times": ["search of the defect's forms with the learned potential PET-MAD, 5 runs (310 to 312 atoms): 145 to 540 s each on 16 vCPUs (AMD EPYC, Intel Xeon).", "relaxation with r²SCAN, 16 runs (310 to 312 atoms): 142 to 1,490 s each on 16 vCPUs (AMD EPYC, Intel Xeon).", "single point with r²SCAN, 12 runs (310 to 312 atoms): 464 to 1,423 s each on 32 vCPUs (AMD EPYC).", "relaxation with r²SCAN, 6 runs (310 atoms): 618 to 1,613 s each on 32 vCPUs (AMD EPYC).", "relaxations with a learned potential, and not DFT, 5 runs (310 to 312 atoms): 9 to 17 s each on one shared H100.", "single point with HSE06, 2 runs (311 atoms): 339 to 355 s each on one H100.", "relaxation with HSE06, 2 runs (310 to 311 atoms): 56 to 61 s each on one H100.", "single point with HSE06, 5 runs (310 to 312 atoms): 236 to 483 s each on one H200.", "relaxation with HSE06 (310 atoms): 75 s on one H200.", "single point with LAK, 6 runs (310 to 312 atoms): 738 to 1,534 s each on 32 vCPUs (AMD EPYC).", "survey of an interstitial's places with the learned potential PET-MAD, 2 runs (312 atoms): 137 to 224 s each on 16 vCPUs (AMD EPYC).", "single point with PBEsol, 5 runs (310 to 312 atoms): 500 to 1,043 s each on 32 vCPUs (AMD EPYC)."]}